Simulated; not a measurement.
{"formula": "Y3Zn2", "space_group": "P4/mbm", "property": "Bader charges", "method": {"name": "r²SCAN, with Bader's analysis of the density", "program": "our DFT code", "known_error": "In our tests on over 100 crystals, our DFT code's and VASP's mean charges of an element differed by 0.01 e in the median, and by about 0.3 e at most, in perchlorates, where our DFT code's match a calculation with all the electrons."}, "notes": ["Sites are numbered by element in the order of the structure's list, and are given only where an element's atoms differ by 0.05 e or more.", "A Bader charge is not an oxidation state: in a salt it's usually smaller, and in an alloy it also counts how the atoms share the space.", "Our own script averages the atoms' charges, and gives any maximum of the density on a bond between two like atoms of a non-metal or metalloid to those atoms.", "Electrons between the atoms, as in an electride, count as an atom's unless the density has a maximum there."], "caution": "The crystal's structure or ground state is in some doubt; see the notes after the results.", "structure": {"cell": {"a": 8.166, "c": 3.794}, "sites": [["Y", "2a", 0, 0, 0], ["Y", "4h", 0.1655, 0.6655, 0.5], ["Zn", "4g", 0.3692, 0.8692, 0]], "relaxed_in": "r²SCAN", "starting_structure": "a calculated one from the Alexandria database"}, "values": {"mean_charges_e": {"Y": 1.26, "Zn": -1.88}, "charges_of_unlike_sites_e": {"Y1": 0.98, "Y2": 1.4}, "mean_basin_volumes_Å3": {"Y": 20.8, "Zn": 32.1}}, "ground_state": {"method": "r²SCAN", "program": "our DFT code", "energy_above_hull_meV_per_atom": 49, "magnetic_order": "none"}, "notes_on_the_results": {"notes": ["The remaining notes are on the crystal's structure and ground state.", "Another structure of this formula, one from Alexandria in space group P4/mmm, lies 25 meV per atom below the crystal."]}, "run_times": {"this_property": ["Our DFT code, r²SCAN single point with Bader charges (10 atoms, 350 k-points): 34 s on 4 vCPUs (Intel Xeon)."]}}